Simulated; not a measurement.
{"formula": "YPO4", "space_group": "I4_1/amd", "property": "an insulator's quasiparticle gap, as photoemission measures it", "method": {"name": "G₀W₀, starting from the crystal as relaxed in r²SCAN", "program": "dft", "settings": {"start": "r²SCAN"}, "as_run": ["G₀W₀ from r²SCAN, by the DFT code, on the structure that r²SCAN relaxed in the DFT code, with the screening's full dependence on frequency and without spin–orbit coupling or phonons."], "by_quantity": ["band gap, least direct gap: G₀W₀ from r²SCAN"], "in_general": "One step of many-body perturbation theory corrects a starting functional's band edges for screened exchange and correlation. Excitons, phonons and spin–orbit coupling, which usually lower absorption edges, are left out. Started from r²SCAN it averaged 0.1 eV above 24 simple solids' measured gaps, and started from HSE06 0.3, scattering by 0.2. From r²SCAN, shallow filled d levels left gaps too narrow, by 1.4 eV in CuCl and 0.5 in ZnO, probably partly because our basis is incomplete. The DFT code calculates the quasiparticle levels. Our own scripts extrapolate them in plane waves and k-points, interpolate the corrections onto the crystal's denser bands, and for heavy atoms may estimate spin–orbit coupling from its effect in r²SCAN.", "caveats": ["Leaving out phonons usually makes such a gap too wide, but G₀W₀ itself can fall short here, and the two errors then partly cancel: against measured gaps with the phonons' narrowing removed, G₀W₀ from r²SCAN was 0.3 eV too narrow in MgO and 0.9 in LiF."]}, "notes": ["G₀W₀ from r²SCAN, by the DFT code, on the structure that r²SCAN relaxed in the DFT code, with the screening's full dependence on frequency and without spin–orbit coupling or phonons."], "caution": "Some of these results are doubtful; see the notes after them.", "values": {"band_gap_by_G₀W₀_from_r²SCAN_in_eV": 9.26, "least_direct_gap_by_G₀W₀_from_r²SCAN_in_eV": 9.29, "excess_of_the_least_direct_gap_over_the_band_gap_by_G₀W₀_from_r²SCAN_in_eV": 0.04}, "structure": {"origin_choice": 2, "cell": {"a": 6.904, "c": 6.025}, "sites": [["Y", "4a", 0, 0.75, 0.125], ["P", "4b", 0, 0.25, 0.375], ["O", "16h", 0, 0.0754, 0.2157]], "relaxed_in": "r²SCAN", "starting_structure": "a measured one from the Crystallography Open Database"}, "notes_on_the_results": {"notes": ["Band gap by G₀W₀: 9.26 eV, indirect, from Γ to a point near k = (0.36, 0.36, 0). The least direct gap is 9.29 eV, at Γ. Other k-points, in another valley or along a flat band, lie so near an edge in energy that whether the gap is direct is too close to tell. Taken at face value, the valence band is 0.02 eV lower at a point near k = (0.05, 0, 0.24) than at Γ, and the conduction band is 0.04 eV higher at Γ than at a point near k = (0.36, 0.36, 0). Here k is in the reciprocal axes of the conventional cell.", "In r²SCAN, G₀W₀'s two edge states lie 6.59 eV apart. With bare exact exchange in place of r²SCAN's exchange and correlation they would lie 17.5 eV apart, so screening takes back 8.3 eV. The quasiparticles' weights Z are 0.80 at the top and 0.85 at the bottom.", "Convergence: 64 k-points, with the screening and the empty bands cut off at 100 eV, give an unconverged 8.76 eV. Extrapolating the mesh, from 32 and 64 points, changes that by 0.00 eV. Extrapolating the basis, by runs with harder PAW files and cutoffs of up to 260 eV on a coarser mesh, and by a remainder that is fitted to higher cutoffs in small cells, changes it by +0.49 eV. An edge lies between the mesh's points, where the correction is interpolated. The numerical error is about ±0.10 eV, mostly from the basis.", "Leaving out phonons usually makes such a gap too wide, but G₀W₀ itself can fall short here, and the two errors then partly cancel: against measured gaps with the phonons' narrowing removed, G₀W₀ from r²SCAN was 0.3 eV too narrow in MgO and 0.9 in LiF. Spin–orbit coupling changes r²SCAN's gap by under 0.02 eV."], "on_the_method": {"caveats": ["An edge lies between the mesh's points, where the correction is interpolated. The numerical error is about ±0.10 eV, mostly from the basis."], "uncertainty_of_the_calculation": {"band gap": "0.1 eV"}}}, "run_times": {"this_calculation": ["G₀W₀@r²SCAN quasiparticle energies with their ground state, 6 runs (12 atoms): from 13 s (4 k-points, 366 bands, 100 eV screening cutoff) to 7.6 min (4×4×4 k-mesh, 366 bands, 100 eV screening cutoff) on 4 vCPUs, summing to 16 min.", "r²SCAN single point with band energies, 2 runs (12 atoms, 4×4×4 k-mesh): 5 s (bands at 10 k-points) and 7 s (bands at 3 k-points) on 4 vCPUs (Intel Xeon).", "r²SCAN+SOC single point with band energies (12 atoms, 4×4×4 k-mesh, with a search for the band edges over many further k-points): 50 s on 16 vCPUs (Intel Xeon).", "Together these used 77 vCPU-minutes."]}}